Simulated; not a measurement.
{"formula": "KAgSiAs2", "space_group": "Cmme", "property": "electric field gradients and quadrupole couplings", "method": {"name": "r²SCAN+rVV10", "program": "dft", "known_error": "In our tests on 74 crystals, 83 quadrupole couplings of various elements lay typically 10% from the measured ones, and within 25% four times in five, though small ones can be far off."}, "notes": ["The gradients are for atoms at rest. Vzz is the tensor's principal value of largest size. A coupling is the size of eQVzz/h, for the isotope's tabulated quadrupole moment Q (Stone, IAEA, INDC(NDS)-0833, 2021)."], "caution": "The crystal's structure or ground state is in some doubt; see the notes after the results.", "structure": {"cell": {"a": 6.025, "b": 13.253, "c": 6.741}, "sites": [["K", "4g", 0, 0.25, 0.2674], ["Ag", "4c", 0, 0, 0], ["Si", "4b", 0.25, 0, 0.5], ["As", "8m", 0, 0.0998, 0.6877]], "relaxed_in": "r²SCAN+rVV10", "starting_structure": "a calculated one from the Alexandria database"}, "values": {"sites": {"K": {"Vzz_1e21_V_per_m2": 0.054, "asymmetry": 0.12, "isotope": "39K", "quadrupole_coupling_size_MHz": 0.079, "highest_NQR_line_MHz": 0.04}, "Ag": {"Vzz_1e21_V_per_m2": -21.1, "asymmetry": 0.34}, "Si": {"Vzz_1e21_V_per_m2": 0.3, "asymmetry": 0.36}, "As": {"Vzz_1e21_V_per_m2": -11.5, "asymmetry": 0.51, "Vzz_axis": "at 76° to its shortest bond (to Si)", "isotope": "75As", "quadrupole_coupling_size_MHz": 86.4, "highest_NQR_line_MHz": 45.1}}}, "ground_state": {"method": "r²SCAN+rVV10", "program": "dft", "energy_above_hull_meV_per_atom": 75, "magnetic_order": "none"}, "notes_on_the_results": {"notes": ["By Löwdin's projections, As's p orbital along the axis of Vzz holds 1.51 electrons, and the two across it 1.22 each on average. These counts move charge from anions to cations, so they compare only between sites with like neighbours, and to about 0.03 electron. In our tests such counts followed large changes of a gradient, but not always those of about 10%.", "The remaining notes are on the crystal's structure and ground state.", "At its size, the gap in r²SCAN+rVV10 is typically 20 to 40% too narrow, by our tests, and can be under half the real one."]}, "run_times": {"this_property": ["r²SCAN+rVV10 single point with electric field gradients (10 atoms, 144 k-points): 33 s on 4 vCPUs (Intel Xeon).", "r²SCAN+rVV10 single point (10 atoms, 144 k-points): 43 s on 4 vCPUs (Intel Xeon).", "Together these used 5.1 vCPU-minutes."]}}